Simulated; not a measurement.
{"formula": "Ga2O3", "space_group": "C2/m", "property": "the band gap in LAK, TASK, mTASK or HLE17, semilocal stand-ins for a hybrid", "method": {"name": "a meta-GGA made for gaps, starting from the crystal as relaxed in r²SCAN", "program": "VASP 6.6.1", "settings": {"functional": "mTASK"}, "run_in": "mTASK", "in_general": "Each meta-GGA is self-consistent on the ground state's structure and magnetic order, without spin–orbit coupling. In our tests against measured gaps, mean errors for s–p semiconductors and wide-gap insulators were: TASK +0.1 and −0.5 eV, mTASK +0.4 and +0.5, LAK −0.2 and −2.4, HLE17 −0.3 and −1.7, and r²SCAN −0.6 and −2.5. All were low for oxides with empty d shells, and TASK averaged −0.7 in oxides and fluorides. VASP gives the levels, and our own scripts find the band edges. Any check in GPAW calls Libxc through a wrapper of our own for LAK and HLE17, and makes some of its PAW files afresh."}, "structure": {"cell": {"a": 12.257, "b": 3.039, "c": 5.808, "beta": 103.8}, "sites": [["Ga", "4i", 0.0905, 0, 0.2948], ["Ga", "4i", 0.3413, 0, 0.1855], ["O", "4i", 0.1642, 0, 0.6091], ["O", "4i", 0.1733, 0, 0.0635], ["O", "4i", 0.4963, 0, 0.7562]], "relaxed_in": "r²SCAN", "starting_structure": "a measured one from the Crystallography Open Database"}, "values": {"band_gap_in_mTASK_in_eV": 4.17, "excess_of_the_least_direct_gap_over_the_band_gap_in_mTASK_in_eV": 0.01}, "notes_on_the_results": {"notes": ["Band gap in mTASK, by VASP, on the structure that r²SCAN gave: 4.17 eV, indirect, from a point near k = (1, 0.08, −0.5) to Γ. The least direct gap is 4.18 eV, at Γ. Here k is in the reciprocal axes of the conventional cell.", "Band gap in r²SCAN itself, by our DFT code in the ground state: 3.02 eV, indirect, from a point near k = (1, 0.1, −0.5) to Γ."]}, "run_times": {"this_calculation": ["VASP, mTASK ground state and band-edge search (10 atoms, 96 k-points): 96 s on 16 vCPUs (AMD EPYC)."]}}